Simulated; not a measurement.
{"formula": "CsCrMoF6", "space_group": "C2/c", "property": "Bader charges", "method": {"name": "r²SCAN+U (U = 1 eV on Cr and 2.7 eV on Mo), with Bader's analysis of the density", "program": "our DFT code", "known_error": "In our tests on over 100 crystals, our DFT code's and VASP's mean charges of an element differed by 0.01 e in the median, and by about 0.3 e at most, in perchlorates, where our DFT code's match a calculation with all the electrons."}, "notes": ["A Bader charge is not an oxidation state: in a salt it's usually smaller, and in an alloy it also counts how the atoms share the space.", "Our own script averages the atoms' charges, and gives any maximum of the density on a bond between two like atoms of a non-metal or metalloid to those atoms.", "The remaining notes are on the crystal's structure and ground state.", "The gap in r²SCAN+U may be too narrow, but a U on Mo or W can also open a gap in a crystal that is really a metal.", "r²SCAN+U can choose the wrong magnetic order, or give one to a crystal that really has none.", "With a U, an order of the d orbitals can distort a crystal far more than it really does."], "caution": "The crystal's structure or ground state is in some doubt; see the notes after the results.", "values": {"mean_charges_e": {"Cs": 0.95, "Cr": 1.6, "Mo": 2.15, "F": -0.78}, "mean_basin_volumes_Å3": {"Cs": 37.1, "Cr": 11.0, "Mo": 13.3, "F": 16.5}}, "structure": {"cell": {"a": 5.807, "b": 9.481, "c": 12.949, "beta": 91.64}, "sites": [["Cs", "4a", 0, 0, 0], ["Cr", "4e", 0, 0.3184, 0.25], ["Mo", "4e", 0, 0.652, 0.25], ["F", "8f", 0.1286, 0.4786, 0.3357], ["F", "8f", 0.1574, 0.2044, 0.8443], ["F", "8f", 0.1878, 0.1696, 0.3255]], "relaxed_in": "r²SCAN+U (U = 1 eV on Cr and 2.7 eV on Mo)", "starting_structure": "a calculated one from the Alexandria database"}, "ground_state": {"method": "r²SCAN+U", "program": "our DFT code", "energy_above_hull_meV_per_atom": 96, "magnetic_order": "antiferromagnetic"}, "notes_on_the_results": {"notes": ["The basins leave out 10% of the cell, where the density is under 0.001 electrons per bohr³.", "The remaining notes are on the crystal's structure and ground state.", "The crystal's relaxation began in space group P-31c with 18 atoms in the primitive cell, and didn't keep that symmetry.", "The lowest calculated mixture of competing phases rests on the fitted energy of Mo, with which that metal's compounds are usually off by 0.1 eV for each of its atoms, and seldom by over 0.3. Alloys and other metal-rich compounds of Mo are left out in r²SCAN+U, and one of them might lower the mixture."]}, "run_times": {"this_property": ["Our DFT code, r²SCAN+U single point with Bader charges (36 atoms, 60 k-points, spin-polarised): 2.5 min on 16 vCPUs (Intel Xeon)."]}}